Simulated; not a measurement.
{"formula": "SrPtSbO6", "space_group": "P312", "property": "band gap", "method": {"name": "HSE06, without phonons or spin–orbit coupling", "program": "The DFT code, with its own PAW data", "known_error": "We have no test on such magnets, and in our tests on 44 magnetic insulators of 3d metals HSE06 missed the measured gap by 0.7 eV on average."}, "notes": ["HSE06 with spin–orbit coupling isn't set up here for magnets.", "Spin–orbit coupling, which is left out, may change this gap.", "The remaining notes are on the crystal's structure and ground state.", "Without a U, r²SCAN can turn an insulating oxide or halide with moments into a metal.", "r²SCAN can give a metal moments that are too large, or that the real one lacks, and can choose the wrong order."], "caution": "Some of these results are doubtful; see the notes after them.", "values": {"band_gap_eV": 0.64, "gap_type": null, "least_direct_gap_eV": null, "band_gap_with_spin_orbit_eV": null, "sizes_of_the_largest_moments_within_atomic_spheres_μB": {"Pt": 0.4, "O": 0.19}}, "structure": {"cell": {"a": 5.263, "c": 5.395}, "sites": [["Sr", "1a", 0, 0, 0], ["Pt", "1d", "1/3", "2/3", 0.5], ["Sb", "1f", "2/3", "1/3", 0.5], ["O", "6l", 0.0024, 0.3713, 0.2982]], "relaxed_in": "r²SCAN", "starting_structure": "a calculated one from the Alexandria database"}, "ground_state": {"method": "r²SCAN", "program": "dft", "energy_above_hull_meV_per_atom": 51, "band_gap_eV": 0.0, "band_gap_with_spin_orbit_eV": 0.0, "magnetic_order": "ferromagnetic"}, "notes_on_the_results": {"notes": ["By itself the majority spin has a gap of 4.05 eV, and the minority spin one of 0.64.", "The band edges were sought over the whole zone, but the least direct gap wasn't.", "HSE06's state is the lowest that the DFT code found in a search among other orbitals, spin states and valences, in the ground state's cell and magnetic order.", "It lies 14 meV per atom below the state that HSE06 reaches without a search, which has no gap.", "Atoms of O whose moments are alike in size in r²SCAN, at about 0.10 μB, have from 0.03 to 0.19 μB in it.", "Its electrons have less symmetry than the structure, which wasn't relaxed in that state.", "A distortion would probably widen the gap.", "The search can miss a lower state, and doesn't try orders of the charges or orbitals that need a larger cell.", "The gap is from a k-mesh of 125 points, and changes by under 1% on one of 343.", "HSE06 can hold up moments and open a false gap in a compound of a 4d or 5d metal that is really a metal, as many ruthenates and molybdates are.", "The structure was relaxed as a metal's, since r²SCAN leaves it no gap.", "The remaining notes are on the crystal's structure and ground state.", "The Pt ions lie on a symmetry axis and, by a rough count from the net moment, may have their d level partly filled. Uniform strains that split it led to no clearly lower state, but no run started from a Jahn–Teller distortion that alternates from ion to ion. So r²SCAN could have missed a gap that needs such a distortion, or an order of the orbitals or charges."]}, "run_times": {"this_property": ["HSE06 single point (9 atoms, 5×5×5 k-mesh, spin-polarised): 75 s on 16 vCPUs (Intel Xeon).", "HSE06 search for a lower state of the electrons (9 atoms, 5×5×5 k-mesh, spin-polarised): 9.9 min on 16 vCPUs (Intel Xeon).", "HSE06 single point with a search for the band edges (9 atoms, 5×5×5 k-mesh, spin-polarised): 75 s on 16 vCPUs (Intel Xeon).", "HSE06 single point with a search for the band edges, on a denser k-mesh (9 atoms, 7×7×7 k-mesh, spin-polarised): 3.5 min on 16 vCPUs (Intel Xeon).", "Together these used 4.2 vCPU-hours."]}}